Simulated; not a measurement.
{"material": "amorphous SiO₂/largely crystalline HfO₂ with an oxide layer of 75% Pb and 25% Ce", "family": "dipole layers between amorphous silica and largely crystalline hafnia", "design": {"dopant": "Pb", "codopant": "Ce", "share": 25}, "added_cations_1e14_per_cm2": {"Ce": 1.81, "Pb": 5.44}, "method": "Learned potentials made this structure. NEP89 quenched the two films, and PET-MAD relaxed them, and then, with every mass set to 25 u, melted the middle of the stack at 5000 K, held it at 3200 K for 4.5 ps, cooled it to 1400 K in 9 ps and then to 100 K, and relaxed it. r²SCAN at 500 eV (PAW, Γ point, dipole correction) then relaxed it for up to 12 steps, towards 0.12 eV/Å. Atoms tagged 0 stayed where the potentials put them, and those tagged 2 moved as one body. The undoped stacks' and crystalline oxides' values were calculated beforehand in the DFT code, with the same PAW files. A threshold shift is the vacuum step of a blank, which is the same stack with a layer of HfO₂, less this stack's.", "check_against_measurements": "This method missed its check: for six elements, differences between mean shifts were 0.32 V off, where 0.25 was allowed and predicting no change gives 0.44. That supports a large change's direction, and not its size. The other quantities are unchecked. No measured shift was compared for Ce. No measured shift was compared for Pb.", "limits": "There is no silicon channel, gate metal or fixed charge, and the layer was put at the interface by hand. The potentials have no explicit long-range electrostatics. PET-MAD's energies favour large dipoles more than r²SCAN's do, so it probably exaggerates differences between layers. The slab's free faces can set its gap. The melt's height is fixed by an assumed volume for each oxide, which the added thickness mostly repeats.", "note": "This is one small glass. Its step scatters from glass to glass by 0.6 to 1.2 V, depending on the layer, so only the mean of many is a prediction. A state's shares are as the DFT code divides it among the atoms, and another division would give other shares.", "zero_of_the_shifts": "The blank only adds HfO₂ to HfO₂, which should shift nothing, yet its vacuum step lies 0.26 ± 0.05 V from that of the stack with no layer, for an unknown cause. So the zero of these shifts is unsure by about that much, and those from the blank were mostly more negative than the measured ones.", "threshold_shift_of_all_cells_V": {"mean": -0.707, "standard_error": 0.065, "cells": 122, "mean_from_the_stack_with_no_layer": -0.448}, "r2SCAN": {"vacuum_step_hafnia_less_silica_eV": -0.545, "slab_gap_eV": 0.792, "highest_filled_state_shares": {"O": 0.92, "Si": 0.01, "Hf": 0.03, "Ce": 0.0, "Pb": 0.04}, "lowest_empty_state_shares": {"O": 0.03, "Si": 0.0, "Hf": 0.0, "Ce": 0.97, "Pb": 0.0}, "threshold_shift_V": -0.405, "largest_force_left_eV_per_angstrom": 0.076, "dopants": {"Ce": {"effective_coordination_number": 4.1, "oxygen_bond_angstrom": 2.158, "share_of_its_oxygens_on_Si": 1.0, "share_of_its_oxygens_on_Hf": 0.0}, "Pb": {"effective_coordination_number": 3.6, "oxygen_bond_angstrom": 2.357, "share_of_its_oxygens_on_Si": 0.28, "share_of_its_oxygens_on_Hf": 0.78}}, "Si_O_Si_bridges": 40, "oxygens_on_one_Si": 16, "O_O_bonds": 0}, "structure_from_the_learned_potentials": {"cell_angstrom": [10.5, 10.5, 30.0], "elements": "O O O O Si O O Si O O O Si O O Si O O Si O O O O O O O O O O Si O Si O Si O O Si O Si O O O O Si O Si O O Si O O Si Si Si O O Si O O O O O Si Si O Si Si O Si Si Si O O O O O O O O O O Hf Hf Hf Hf Hf O Hf O O Hf Hf O O O O O O O O Hf O O O Hf Hf O Hf O O Hf Hf O Hf O O Hf O O O O O O Hf O O Hf Hf Hf O O Hf Hf Hf O Hf O O O O O O O O O Ce O Ce Pb Pb O Pb Pb O Pb O Pb O O O O O O", "tags": "010000101011000010001100101101100111011101101010101010001111111000110110212121212221211122121222221122121221111222212111122112112111222211111221111111111111111111", "positions_angstrom": [[1.927, 1.31, 7.778], [8.546, 0.976, 10.509], [3.949, 4.829, 6.007], [0.362, 1.265, 5.657], [1.901, 1.433, 6.145], [4.692, 8.739, 5.522], [4.831, 1.911, 12.242], [2.369, 4.428, 6.136], [6.238, 7.672, 14.964], [0.579, 6.617, 7.58], [0.437, 6.389, 12.002], [3.274, 2.076, 16.001], [9.398, 4.539, 7.358], [5.057, 4.369, 8.207], [8.849, 8.543, 6.202], [2.846, 0.21, 5.63], [0.06, 1.202, 12.142], [0.757, 1.27, 8.894], [10.086, 7.746, 5.481], [2.122, 8.178, 6.002], [9.301, 9.323, 11.785], [7.994, 5.812, 14.704], [7.41, 8.107, 5.569], [7.438, 3.297, 8.583], [2.706, 0.024, 12.548], [5.612, 6.641, 6.816], [4.599, 7.897, 9.543], [1.893, 7.351, 10.04], [5.364, 5.053, 6.776], [0.195, 3.78, 12.242], [3.38, 1.462, 12.843], [6.166, 9.104, 7.641], [8.04, 3.655, 7.106], [2.432, 2.486, 11.966], [0.336, 5.142, 9.693], [8.248, 7.405, 9.126], [9.86, 1.13, 8.09], [9.85, 0.18, 11.07], [1.968, 8.175, 13.86], [0.821, 2.519, 9.925], [2.357, 2.89, 5.583], [7.4, 8.383, 10.115], [6.873, 6.637, 13.887], [6.804, 4.389, 6.295], [0.859, 2.484, 11.554], [1.598, 4.3, 7.592], [3.63, 8.125, 11.886], [5.981, 8.136, 6.333], [4.312, 9.388, 14.1], [1.528, 5.65, 5.382], [3.11, 9.042, 13.11], [9.491, 1.085, 6.502], [6.456, 4.506, 9.191], [8.904, 10.156, 6.051], [3.611, 9.394, 7.828], [0.962, 7.053, 6.063], [3.375, 1.967, 14.369], [9.617, 7.282, 9.97], [7.347, 5.956, 9.034], [0.532, 10.482, 9.928], [6.116, 3.918, 10.651], [7.72, 8.8, 11.685], [3.463, 7.292, 10.521], [8.875, 8.168, 7.776], [4.966, 9.235, 8.72], [0.256, 5.11, 8.096], [3.882, 5.74, 10.687], [0.871, 5.104, 12.902], [3.306, 9.262, 6.229], [0.496, 6.605, 10.406], [5.24, 0.077, 9.568], [8.444, 2.309, 6.282], [2.563, 6.64, 24.556], [2.288, 0.493, 20.644], [2.559, 1.391, 24.559], [3.805, 7.995, 16.664], [6.061, 9.08, 24.615], [6.356, 8.45, 17.593], [4.308, 1.431, 22.605], [8.198, 8.339, 19.715], [9.562, 5.269, 23.085], [4.311, 2.684, 24.189], [0.812, 7.933, 24.186], [8.212, 3.818, 18.478], [7.81, 7.933, 24.186], [1.406, 9.212, 18.115], [0.953, 5.672, 20.41], [1.219, 1.568, 18.5], [7.81, 1.433, 22.604], [0.811, 2.683, 24.187], [0.649, 1.662, 20.472], [2.562, 9.081, 24.618], [3.87, 8.818, 19.328], [0.813, 4.154, 22.798], [0.807, 1.432, 22.603], [2.561, 3.832, 24.616], [9.56, 6.637, 24.557], [7.808, 6.683, 22.602], [5.959, 5.264, 20.981], [2.265, 7.462, 17.974], [6.059, 6.64, 24.556], [9.561, 3.829, 24.61], [7.508, 0.293, 18.618], [2.563, 0.019, 23.09], [5.87, 9.42, 19.374], [6.061, 1.391, 24.559], [6.061, 5.27, 23.086], [4.601, 2.744, 16.658], [9.456, 5.584, 20.882], [7.607, 6.638, 20.487], [2.728, 0.064, 18.634], [7.811, 9.406, 22.799], [6.061, 0.02, 23.089], [9.562, 9.077, 24.61], [6.062, 3.831, 24.613], [6.086, 1.658, 17.416], [4.309, 6.681, 22.6], [3.063, 0.603, 16.623], [6.255, 0.339, 15.999], [9.275, 2.614, 19.728], [5.858, 7.79, 20.584], [4.311, 4.154, 22.799], [4.311, 7.932, 24.187], [6.752, 10.041, 12.024], [9.601, 0.35, 20.93], [7.811, 2.684, 24.187], [7.845, 1.25, 20.412], [5.226, 9.159, 15.808], [4.311, 9.404, 22.8], [2.845, 5.27, 21.069], [1.066, 3.58, 17.924], [3.968, 7.012, 20.485], [9.563, 0.019, 23.087], [0.815, 9.406, 22.8], [2.561, 5.269, 23.086], [7.81, 4.156, 22.798], [6.244, 0.128, 20.983], [2.109, 3.178, 16.314], [1.185, 3.597, 20.045], [7.351, 3.159, 16.841], [9.801, 3.894, 17.185], [9.561, 1.387, 24.559], [0.81, 6.68, 22.602], [1.207, 5.578, 18.425], [6.469, 1.256, 10.769], [0.248, 5.368, 14.358], [4.445, 4.39, 12.143], [10.335, 7.624, 14.679], [8.706, 9.054, 17.777], [2.48, 5.0, 12.98], [8.919, 3.823, 14.952], [2.964, 6.413, 15.018], [7.545, 7.523, 12.667], [4.551, 3.535, 20.428], [6.686, 2.702, 19.376], [5.754, 6.178, 17.194], [1.239, 7.046, 16.29], [7.578, 5.681, 18.684], [4.801, 0.568, 18.623], [1.938, 7.395, 20.092], [4.028, 6.126, 18.717], [5.716, 5.626, 13.309]]}, "structure_after_r2SCAN": {"cell_angstrom": [10.5, 10.5, 30.0], "elements": "O O O O Si O O Si O O O Si O O Si O O Si O O O O O O O O O O Si O Si O Si O O Si O Si O O O O Si O Si O O Si O O Si Si Si O O Si O O O O O Si Si O Si Si O Si Si Si O O O O O O O O O O Hf Hf Hf Hf Hf O Hf O O Hf Hf O O O O O O O O Hf O O O Hf Hf O Hf O O Hf Hf O Hf O O Hf O O O O O O Hf O O Hf Hf Hf O O Hf Hf Hf O Hf O O O O O O O O O Ce O Ce Pb Pb O Pb Pb O Pb O Pb O O O O O O", "tags": "010000101011000010001100101101100111011101101010101010001111111000110110212121212221211122121222221122121221111222212111122112112111222211111221111111111111111111", "positions_angstrom": [[1.927, 1.31, 7.778], [8.599, 1.027, 10.611], [3.949, 4.829, 6.007], [0.362, 1.265, 5.657], [1.901, 1.433, 6.145], [4.692, 8.739, 5.522], [4.976, 1.95, 12.412], [2.369, 4.428, 6.136], [6.605, 7.741, 15.123], [0.579, 6.617, 7.58], [0.505, 6.355, 12.028], [3.452, 2.237, 16.13], [9.398, 4.539, 7.358], [5.057, 4.369, 8.207], [8.849, 8.543, 6.202], [2.846, 0.21, 5.63], [0.194, 1.187, 12.17], [0.757, 1.27, 8.894], [10.086, 7.746, 5.481], [2.122, 8.178, 6.002], [9.387, 9.343, 11.811], [8.258, 5.802, 14.706], [7.41, 8.107, 5.569], [7.438, 3.297, 8.583], [2.919, 0.035, 12.74], [5.612, 6.641, 6.816], [4.622, 7.905, 9.551], [1.973, 7.286, 10.084], [5.364, 5.053, 6.776], [0.372, 3.773, 12.33], [3.496, 1.518, 12.978], [6.166, 9.104, 7.641], [8.04, 3.655, 7.106], [2.574, 2.453, 11.979], [0.358, 5.124, 9.693], [8.301, 7.399, 9.148], [9.86, 1.13, 8.09], [9.921, 0.205, 11.108], [2.118, 8.169, 13.97], [0.889, 2.499, 9.957], [2.357, 2.89, 5.583], [7.476, 8.38, 10.155], [7.104, 6.672, 14.001], [6.804, 4.389, 6.295], [0.994, 2.479, 11.592], [1.598, 4.3, 7.592], [3.708, 8.156, 11.929], [5.981, 8.136, 6.333], [4.514, 9.251, 14.228], [1.528, 5.65, 5.382], [3.282, 9.018, 13.238], [9.491, 1.085, 6.502], [6.468, 4.509, 9.2], [8.904, 10.156, 6.051], [3.611, 9.394, 7.828], [0.962, 7.053, 6.063], [3.382, 2.101, 14.478], [9.687, 7.276, 9.973], [7.373, 5.958, 9.054], [0.543, 10.479, 9.917], [6.155, 3.92, 10.669], [7.829, 8.784, 11.72], [3.538, 7.296, 10.584], [8.875, 8.168, 7.776], [4.966, 9.235, 8.72], [0.256, 5.11, 8.096], [4.045, 5.769, 10.764], [1.03, 5.13, 12.96], [3.306, 9.262, 6.229], [0.551, 6.572, 10.433], [5.265, 0.058, 9.599], [8.444, 2.309, 6.282], [2.73, 6.944, 24.794], [2.466, 0.7, 20.864], [2.726, 1.695, 24.797], [4.05, 7.983, 16.785], [6.228, 9.384, 24.852], [6.52, 8.586, 17.785], [4.475, 1.734, 22.842], [8.318, 8.574, 19.885], [9.729, 5.573, 23.322], [4.478, 2.988, 24.426], [0.979, 8.236, 24.424], [8.396, 4.0, 18.66], [7.977, 8.237, 24.424], [1.661, 9.386, 18.263], [1.143, 5.889, 20.635], [1.413, 1.772, 18.722], [7.977, 1.737, 22.842], [0.978, 2.986, 24.425], [0.834, 1.873, 20.697], [2.729, 9.385, 24.856], [4.086, 8.999, 19.46], [0.98, 4.458, 23.036], [0.974, 1.736, 22.84], [2.729, 4.136, 24.854], [9.727, 6.941, 24.794], [7.975, 6.987, 22.84], [6.092, 5.561, 21.205], [2.489, 7.63, 18.165], [6.226, 6.943, 24.794], [9.728, 4.132, 24.848], [7.684, 0.499, 18.81], [2.731, 0.323, 23.327], [6.073, 9.639, 19.59], [6.228, 1.694, 24.797], [6.228, 5.573, 23.323], [4.881, 2.848, 16.599], [9.642, 5.876, 21.118], [7.789, 6.878, 20.713], [2.925, 0.269, 18.844], [7.978, 9.71, 23.036], [6.228, 0.323, 23.327], [9.729, 9.381, 24.848], [6.229, 4.135, 24.851], [6.276, 1.787, 17.549], [4.476, 6.984, 22.837], [3.221, 0.802, 16.813], [6.429, 0.387, 16.192], [9.47, 2.833, 19.899], [6.046, 8.063, 20.848], [4.478, 4.458, 23.037], [4.478, 8.235, 24.424], [6.838, 10.021, 12.057], [9.761, 0.616, 21.174], [7.979, 2.988, 24.425], [8.01, 1.495, 20.628], [5.485, 9.163, 15.942], [4.478, 9.708, 23.038], [3.032, 5.514, 21.309], [1.273, 3.772, 18.154], [4.191, 7.226, 20.714], [9.73, 0.323, 23.325], [0.982, 9.709, 23.038], [2.729, 5.573, 23.324], [7.978, 4.459, 23.035], [6.424, 0.376, 21.191], [2.37, 3.396, 16.562], [1.38, 3.81, 20.282], [7.606, 3.25, 17.016], [10.022, 4.12, 17.383], [9.728, 1.691, 24.797], [0.977, 6.984, 22.84], [1.425, 5.767, 18.651], [6.499, 1.22, 10.851], [0.538, 5.427, 14.459], [4.618, 4.468, 12.268], [10.516, 7.674, 14.863], [8.821, 9.236, 17.911], [2.647, 5.039, 12.968], [9.198, 3.861, 15.184], [3.079, 6.406, 15.205], [7.69, 7.525, 12.713], [4.706, 3.787, 20.66], [6.862, 2.928, 19.562], [5.921, 6.278, 17.44], [1.429, 7.174, 16.478], [7.763, 5.858, 18.935], [4.984, 0.805, 18.82], [2.158, 7.595, 20.277], [4.261, 6.272, 18.968], [5.876, 5.715, 13.456]]}, "run_times": ["melt and quench of 2 cells with the learned potential PET-MAD, 64 runs (162 atoms): 2,190 to 7,304 s each on 4 vCPUs (AMD EPYC, Intel Xeon).", "r²SCAN relaxation, 128 runs (162 atoms): 320 to 14,587 s each on 16 vCPUs (AMD EPYC, Intel Xeon).", "HSE06 single point, 3 runs (162 atoms): 591 to 923 s each on 16 vCPUs (AMD EPYC)."]}